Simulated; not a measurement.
{"property": "core-level binding energies and their shifts (XPS)", "surface": "bare TiN(100)", "species": "SiH2I2 (diiodosilane), adsorbed whole. 2 of its I are each bonded to 1 Ti of the surface; its Si is bonded to 1 Ti of the surface.", "structure_from": "r²SCAN+rVV10 in our DFT code relaxed it, after a search with a learned potential. It's the lowest structure found in which the adsorbate stays whole, and its reactions, which may lead lower, weren't searched for. In that functional it lies at -2.58 eV from the clean slab and the free adsorbate.", "series": ["Core levels after adsorption of the disubstituted silanes, SiH2X2, on bare TiN(100), changing the group X", "Core levels after adsorption of SiH2I2 on the metals, nitrides and oxides that meet in selective deposition, changing the surface"], "slab": "The slab was cut from the bulk crystal, with 4 atomic layers. The lowest 2 are held at the bulk's places. Here its cell has 52 Ti, 52 N, Si, 2 H and 2 I in all, on 1.16 nm², which makes 0.86 of the added species per nm².", "definition": "A binding energy is the energy that takes one electron out of that atom's core shell, with the other electrons relaxed and the nuclei held, as in the main line of an X-ray photoelectron spectrum (XPS). It counts from the Fermi level. For a shift from a gas, the clean face's work function is added. A shift is this line less the other, so that a positive one is a higher binding energy. Its initial-state part is the change in the depth of the shell's Kohn–Sham level without a hole, and its final-state part is the rest, which is negative where the hole is better screened. Satellites, multiplets and vibrations are left out.", "method": "Plane-wave PAW DFT in VASP 6.6.1, in r²SCAN, RPBE and PBEsol, all on that one structure, with a cutoff of 450 eV, real-space projectors, Gaussian smearing of 0.15 eV, a Γ-centred 3×3 mesh, and the Coulomb kernel cut off across the vacuum. The PAW files are Ti_sv, N_GW, Si_GW, H and I. Each energy is the difference of two self-consistent total energies, with and without the hole (ΔSCF). The hole is spherical and has no spin, and the rest of the core is frozen. The runs have no spin. The electron goes to the Fermi level. Our own classical correction, for a charge and its mirror image with the calculated dipole, takes out the repulsion of the hole's periodic images. Charges are Bader's, from critic2, and count the hole's own. They're only a rough guide to a shift, since a hole makes its atom's basin swell, and the border between two atoms of one element moves easily. So a species' gain of Bader electrons overstates what the hole draws from the slab, most of all where its atom is bonded to the surface. A bond here is a distance within about 0.4 Å of the sum of two covalent radii.", "scale": "The calculation gives only differences, so each functional is made to match one measured line of each element, which no shift depends on: Si 2p3/2 at 107.1 eV in SiH4 gas (our estimate from the 107.3 eV that Ozaki et al., 2016 give for Si 2p, which we take for the doublet's centre); I 3d5/2 at 627.56 eV in HI gas (as given by Beach, 1985); Ti 2p3/2 at 453.8 eV from the Fermi level in titanium (as given by the X-Ray Data Booklet); N 1s at 405.52 eV in NH3 gas (as given by Jana and Herbert, 2023).", "known_errors": "Our lab check was on faces of metals, clean and with atoms or small molecules. r²SCAN missed 19 measured shifts of the substrate's own top atoms by 0.07 eV on average, or 20% of their mean size (RPBE by 0.06 eV and PBEsol by 0.06 eV), and by 0.1 at most, and had the right sign in 15 of the 15 of 0.2 eV or more. It missed 34 binding energies by 0.20 eV on average, or 0.05% (RPBE by 0.26 eV and PBEsol by 0.27 eV), and by 0.7 at most. In a change of those from one species or surface to another it missed by 0.29 eV, or 23% of the changes' mean size. That met our own marks. It had no case like this one, with such a species on this sort of substrate, so these values' errors may be larger. The scale of Ti is set in a metallic crystal, and carries over to other materials less well. On such scales r²SCAN's binding energies of gases were off from measurements by -0.1 to +0.1 eV for Sn, -1.2 to -0.3 eV for Ti, -1.1 to -0.3 eV for Cr, +0.3 to +0.4 eV for Fe and +0.2 to +0.9 eV for Co (at most 0.3%), and no other element was tested. A distance between such a line and another element's has that error too, and shifts between like compounds should be surer. On the molecules by which we chose the PAW files, r²SCAN's shifts differed on average from those of all-electron PySCF, whose whole core relaxes, by 0.18 eV for Si (7%; 6 molecules; 0.11 eV in the final-state part alone), 0.05 eV for I (1%; 3 molecules; 0.32 eV in the final-state part alone), 0.09 eV for Ti (3%; 3 molecules; 0.10 eV in the final-state part alone) and 0.04 eV for N (1%; 8 molecules; 0.02 eV in the final-state part alone). In tests on Al, Cu or Ru, a line moved by 0.02 eV on average and 0.07 at most with the holes twice as far apart, at the same coverage (6 holes, in PBEsol); by 0.01 eV on average and 0.02 at most with a finer k-mesh (6 holes, in PBEsol); by 0.04 eV on average and 0.14 at most with a cutoff of 600 eV and exact projectors (6 holes, in r²SCAN). At the top of a tall species the holes' distance moved one by 0.11 eV. No thicker slab of a metal was tested. No shift of a surface species from a free molecule was checked against measurements, and such a one also has the error of the face's vacuum level. The lines are for this coverage, and include the field of the species in the other cells. In three PBEsol tests outside metals, a quarter of the coverage moved a line by 0.14 to 0.37 eV, or 14 to 27% of the species' change to the vacuum level. A line also depends on its structure: bonds 0.02 Å shorter moved one molecule's Hf 4f by 0.22 eV.", "doubts_on_the_structure": ["It counts as whole, but has 2 I–Si bonds stretched by over 18%, and so has gone part of the way to a reaction."], "substrate": {"about": "Its own lines are of a hole in a supercell of 128 atoms of the bulk crystal, at the slab's calculated lattice. The scales' crystals have lattices of their own, so even a pure metal's line can differ a little from the one that sets its scale.", "binding_energy_eV": {"Ti 2p3/2": {"r²SCAN": 454.73, "RPBE": 454.75, "PBEsol": 454.76}, "N 1s": {"r²SCAN": 397.22, "RPBE": 397.22, "PBEsol": 397.43}}, "clean_face's_work_function_eV": {"r²SCAN": 2.71, "RPBE": 2.63, "PBEsol": 2.91}, "work_function_with_the_species_in_r²SCAN_eV": 4.49}, "lines": [{"line": "Si 2p3/2", "atom": "Si1", "which_is": "Si in SiH2I2, bonded to 2 H, and to Ti of the surface", "atoms_like_it_with_itself": 1, "bond_lengths_ang": {"H": [1.49, 1.49], "surface Ti": [2.66]}, "height_over_the_clean_face's_outermost_heavy_atom_ang": 2.6, "binding_energy_eV": {"r²SCAN": 99.76, "RPBE": 99.75, "PBEsol": 99.77}, "shifts": [{"from": "free SiH2I2's Si bonded to 2 H and 2 I", "eV": {"r²SCAN": -5.55, "RPBE": -5.46, "PBEsol": -5.29}, "initial-state_part_in_r²SCAN_eV": -3.35, "final-state_part_in_r²SCAN_eV": -2.2}], "in_r²SCAN": {"bader_charge_without_and_with_the_hole_e": [1.29, 0.67], "species'_gain_of_bader_electrons_with_the_hole": 0.7, "correction_for_the_hole's_images_already_included_eV": -0.03}}, {"line": "I 3d5/2", "atom": "I2", "which_is": "I in SiH2I2, bonded to Ti of the surface", "atoms_like_it_with_itself": 2, "bond_lengths_ang": {"surface Ti": [2.85]}, "height_over_the_clean_face's_outermost_heavy_atom_ang": 2.8, "binding_energy_eV": {"r²SCAN": 619.41, "RPBE": 619.42, "PBEsol": 619.38}, "shifts": [{"from": "free SiH2I2's I bonded to Si", "eV": {"r²SCAN": -4.52, "RPBE": -4.54, "PBEsol": -4.37}, "initial-state_part_in_r²SCAN_eV": -2.28, "final-state_part_in_r²SCAN_eV": -2.24}], "in_r²SCAN": {"bader_charge_without_and_with_the_hole_e": [-0.57, 0.01], "species'_gain_of_bader_electrons_with_the_hole": 0.48, "correction_for_the_hole's_images_already_included_eV": -0.07}}, {"line": "Ti 2p3/2", "atom": "Ti3", "which_is": "surface Ti bonded to 5 N, and to I of the species", "atoms_like_it_with_itself": 2, "bond_lengths_ang": {"N": [2.11, 2.12, 2.12, 2.13, 2.13], "species I": [2.85]}, "height_over_the_clean_face's_outermost_heavy_atom_ang": 0.0, "binding_energy_eV": {"r²SCAN": 454.99, "RPBE": 454.96, "PBEsol": 454.95}, "shifts": [{"from": "the substrate's own line", "eV": {"r²SCAN": 0.26, "RPBE": 0.2, "PBEsol": 0.2}, "initial-state_part_in_r²SCAN_eV": 0.35, "final-state_part_in_r²SCAN_eV": -0.09}], "in_r²SCAN": {"bader_charge_without_and_with_the_hole_e": [1.85, 1.47], "correction_for_the_hole's_images_already_included_eV": 0.0}}, {"line": "Ti 2p3/2", "atom": "Ti4", "which_is": "surface Ti bonded to 5 N, and to Si of the species", "atoms_like_it_with_itself": 1, "bond_lengths_ang": {"N": [2.12, 2.12, 2.12, 2.12, 2.14], "species Si": [2.66]}, "height_over_the_clean_face's_outermost_heavy_atom_ang": 0.0, "binding_energy_eV": {"r²SCAN": 454.87, "RPBE": 454.82, "PBEsol": 454.8}, "shifts": [{"from": "the substrate's own line", "eV": {"r²SCAN": 0.14, "RPBE": 0.07, "PBEsol": 0.04}, "initial-state_part_in_r²SCAN_eV": 0.12, "final-state_part_in_r²SCAN_eV": 0.02}], "in_r²SCAN": {"bader_charge_without_and_with_the_hole_e": [1.82, 1.43], "correction_for_the_hole's_images_already_included_eV": 0.0}}], "agreement_of_the_functionals": {"shifts_whose_sign_they_agree_on": 3, "shifts_whose_sign_they_disagree_on": 0, "other_shifts_within_0.1_eV_of_zero_in_one_or_more": 1, "their_mean_span": "0.15 eV, or 6% of the shifts' mean size"}, "clean_face's_top_atoms'_binding_energies_in_r²SCAN_eV": ["Ti bonded to 5 N, 0.2 Å deep: 454.80", "Ti bonded to 6 N, 2.2 Å deep: 454.55"], "structure": {"about": "In Å, with z along the outward normal. The atoms with lines are numbered, and the rest of the species and the slab's nearest atoms follow.", "cell_ang": [[10.77, 0.0, 0.0], [0.0, 10.77, 0.0], [0.0, 0.0, 20.0]], "atoms": ["Si1 0.00 0.00 0.00", "I2 1.63 2.41 0.17", "Ti3 -1.66 -2.49 -2.68", "Ti4 0.00 0.00 -2.66", "H 0.98 -0.66 0.91", "H -0.99 0.67 0.89", "I -1.62 -2.42 0.17", "N -1.65 -2.49 -4.78", "N -1.24 -4.57 -2.70", "N -3.74 -2.91 -2.70", "N -2.08 -0.41 -2.71", "N -0.42 2.08 -2.71", "N 0.43 -2.08 -2.71", "N 2.09 0.40 -2.71", "N 0.00 0.00 -4.80", "Ti 1.66 2.49 -2.68", "Ti 0.83 -4.14 -2.80", "Ti -3.31 -4.97 -2.80", "Ti -0.39 2.05 -4.81", "Ti -1.24 -4.54 -4.81", "Ti 0.40 -2.05 -4.81", "Ti -3.71 -2.90 -4.81", "Ti -2.04 -0.43 -4.81", "Ti 2.49 -1.66 -2.80", "Ti -4.14 -0.83 -2.80", "Ti -2.48 1.66 -2.80", "Ti 2.05 0.43 -4.81"]}, "run_times": ["the ground state of a slab in VASP, in PBEsol and then RPBE and then r²SCAN (109 atoms): 4,072 s on 16 vCPUs (AMD EPYC).", "a core hole of a slab in VASP, in PBEsol and then RPBE and then r²SCAN, 4 runs (109 atoms): 2,310 to 5,020 s each on 16 vCPUs (AMD EPYC)."]}